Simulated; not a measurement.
{"formula": "KNaNpCl6", "space_group": "P-31c", "property": "band gap", "method": {"name": "HSE06, without phonons or spin–orbit coupling", "program": "dft", "known_error": "We have no test on such magnets, and in our tests on four magnetic dioxides of actinides HSE06 missed the measured gap by 0.3 eV on average."}, "notes": ["Spin–orbit coupling, which is left out, splits a partly filled f shell, and may change this gap markedly.", "The remaining notes are on the crystal's structure and ground state.", "A partly filled 5f shell has several states in r²SCAN, and a calculation can end in one that is up to 0.1 eV per atom above the lowest, with another gap and another ranking of the magnetic orders.", "The ground state's moments on neptunium are the spins alone, without the orbital moments that spin–orbit coupling brings. The real moments on neptunium, and their order, may be quite different, or they may vanish.", "r²SCAN puts the filled 5f levels of neptunium too high and the empty ones too low, so the real gap may be much wider than r²SCAN's, as it was by 1.5 to 2 eV in our tests of three dioxides.", "r²SCAN+rVV10 can choose the wrong magnetic order, or give one to a crystal that really has none."], "caution": "The crystal's structure or ground state is in some doubt; see the notes after the results.", "structure": {"cell": {"a": 7.021, "c": 12.859}, "sites": [["K", "2b", 0, 0, 0], ["Na", "2c", "1/3", "2/3", 0.25], ["Np", "2d", "2/3", "1/3", 0.25], ["Cl", "12i", 0.0173, 0.3736, 0.6337]], "relaxed_in": "r²SCAN+rVV10", "starting_structure": "a calculated one from the Alexandria database"}, "values": {"band_gap_eV": 3.7, "gap_type": "direct", "valence_top_at": "Γ", "conduction_bottom_at": "Γ", "least_direct_gap_eV": 3.7, "band_gap_with_spin_orbit_eV": null}, "ground_state": {"method": "r²SCAN+rVV10", "program": "dft", "energy_above_hull_meV_per_atom": 8, "band_gap_eV": 1.88, "band_gap_with_spin_orbit_eV": 1.63, "magnetic_order": "ferromagnetic", "kind_of_order_is_decided_in_this_method": false}, "notes_on_the_results": {"notes": ["Both edges belong to the majority spin.", "HSE06 with spin–orbit coupling isn't set up here for magnets. The change that the coupling makes in r²SCAN+rVV10 would leave a gap of 3.45 eV, but what it does to this partly filled shell there needn't hold in HSE06.", "The remaining notes are on the crystal's structure and ground state.", "The magnetic order is undecided, since the lowest states are too close to rank with confidence. The spins lie 7.0 Å or more apart and hardly couple, so they would be paramagnetic at all but the lowest temperatures."]}, "run_times": {"this_property": ["HSE06 single point with band energies (18 atoms, 18 k-points, bands at 3 k-points, spin-polarised): 2.5 min on 16 vCPUs (AMD EPYC).", "HSE06 single point with band energies (18 atoms, 18 k-points, bands at 3 k-points, spin-polarised): 3.2 min on 32 vCPUs (Intel Xeon).", "PBEsol+U single point, 7 runs (18 atoms, 2×2×2 k-mesh, spin-polarised): 21 s to 5.7 min each on 4 vCPUs (Intel Xeon), summing to 21 min.", "PBEsol+U search for the lowest filling of the orbitals (18 atoms, 2×2×2 k-mesh, spin-polarised, light settings): 11 min on 4 vCPUs (Intel Xeon).", "Together these used 4.5 vCPU-hours."]}}